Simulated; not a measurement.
{"formula": "Ba3Pd4Zn2In2", "space_group": "P-3m1", "property": "plasma frequency and Fermi velocity", "method": {"name": "r²SCAN", "program": "The DFT code and BoltzTraP2 26.3.1", "known_error": "In our tests on 28 metals, its plasma frequencies missed the measured ones by 13% in the median and were mostly too high, most of all in the magnets Fe and FeSn, at 1.7 and 2.6 times the measured."}, "notes": ["BoltzTraP2 interpolated the bands from 635 irreducible k-points. The sums over the Fermi surface are at 300 K, without spin–orbit coupling. The plasma frequency is Drude's, unscreened. All electrons are taken to have one mean free path λ, which isn't calculated. Correlations that make electrons heavier are left out."], "structure": {"cell": {"a": 4.529, "c": 16.588}, "sites": [["Ba", "1a", 0, 0, 0], ["Ba", "2c", 0, 0, 0.2752], ["Pd", "2d", "1/3", "2/3", 0.135], ["Pd", "2d", "1/3", "2/3", 0.6024], ["Zn", "2d", "1/3", "2/3", 0.8624], ["In", "2d", "1/3", "2/3", 0.4388]], "relaxed_in": "r²SCAN", "starting_structure": "a calculated one from the Alexandria database"}, "values": {"plasma_frequency_eV": 3.68, "rms_fermi_velocity_1e5_m_per_s": 6.23, "resistivity_times_mean_free_path_1e-16_ohm_m2": 24.2, "lowest_plasma_frequency_eV": 2.94, "highest_plasma_frequency_eV": 4.0, "resistivity_times_mean_free_path_along_best_axis_1e-16_ohm_m2": 19.9, "resistivity_times_mean_free_path_along_worst_axis_1e-16_ohm_m2": 42.6}, "ground_state": {"method": "r²SCAN", "program": "dft", "energy_above_hull_meV_per_atom": 118, "magnetic_order": "none"}, "notes_on_the_results": {"notes": ["The plasma frequency is 4.00 eV in the ab plane and 2.94 along c, with a root mean square of 3.68. On their own k-mesh, these sums have 0.36 states per eV and atom at the Fermi level.", "The resistivity times λ is 19.9 × 10⁻¹⁶ Ω m² in the ab plane and 42.6 along c, with a harmonic mean of 24.2."]}, "run_times": {"this_property": ["r²SCAN single point with band energies, 7 runs (11 atoms, 225 k-points): from 9 s (bands at 36 k-points) to 26 s (bands at 320 k-points) on 16 vCPUs, summing to 2.4 min.", "BoltzTraP2, band interpolation and Boltzmann transport, 4 runs (11 atoms, 6 bands): from 7 s (36 irreducible k-points) to 9 s (635 irreducible k-points) on 4 vCPUs (Intel Xeon), summing to 31 s.", "Together these used 40 vCPU-minutes."]}}